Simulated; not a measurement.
{"case": "Al in place of Ge at the interface of NiGe(101) on Ge(111)", "method": "The results below are calculated by density functional theory, and not measured. Each follows the name of its functional. The learned potential PET-MAD relaxed 274 starting structures. From its lowest and displacements of the best, r²SCAN in our DFT code (PAW, 500 eV, Gaussian smearing of 0.1 eV) relaxed 27 to 0.02 eV/Å on a shifted 3×3 k-mesh, and gave the listed sites' values on 6×5. The slab has a dipole correction. Its two ends are held, at the distance that PET-MAD's relaxation or else the clean cell gave, unless r²SCAN's stress across it was over 0.3 GPa and so reset that. HSE06, also in our DFT code, ran on the whole cell at r²SCAN's structures. Its value is its difference from r²SCAN on 2×2, added to r²SCAN's. Taking that on 2×2 with another shift instead moves the energies and shifts that are given by up to 0.04 eV. For 1 of HSE06's sites our DFT code warned that a state with a gap or unpaired electrons might lie lower, which wasn't pursued. Band edges are the bulk crystal's in the same functional, placed in the cell by the potential at its atoms. For the lower density, only each region's lowest site, and any undistorted rival of a distorted one, were relaxed again by r²SCAN in a wider cell, with spin where they had it and values on 3×3. The meshes leave a change of under about 0.03 eV between the densities unresolved. A site has spin only where a moment is given. Nothing has spin–orbit coupling.", "check_against_measurements": "This method failed its check against measurements: r²SCAN missed 14 segregation and partition energies at silicides and germanides by 0.46 eV (root mean square), against 0.28 eV for guessing zero, though nearly all of those rest on one study each and about half weren't at equilibrium. Its shifts at the lowest site missed 22 measured changes in the effective barrier, mostly at unknown densities of dopant, by 0.26 eV, against 0.29 eV for guessing no change, and had the right sign for only 11 of the 15 that were 0.1 eV or more. No measurement tested the segregation energy from the semiconductor's interior, which site is lowest, the barriers themselves, or any value in HSE06 or at the lower density.", "numerical_checks": "In 24 cases at contacts, r²SCAN single points in VASP came within 0.08 eV of our DFT code's for one segregation energy each and any shift, and a finer k-mesh moved those by up to 0.04 eV. A longer search found no lower site for that energy but for a form of Se in Si that only a dense sheet can take. A slab thinner by a fifth moved four dopants' energies at one contact by up to 0.07 eV from the semiconductor's interior and 0.13 eV from the metal's.", "limits": "This is one ordered interface at 0 K, with one dopant atom in each cell. It has no steps, dislocations, vacancies, clusters or second phases, which can dominate a real sample, and nothing tests whether so much of the dopant would dissolve.", "interface": "Calculated figures here are r²SCAN's, unless another method is named. NiGe (MnP type, space group Pnma, with a = 5.31, b = 3.45 and c = 5.80 Å before straining) is laid with its (101) face on Ge(111), and its [1 0 −1] direction along the semiconductor's [1 0 −1]. The semiconductor has r²SCAN's own lattice, and the contact is strained to fit it, by +2.0% along that direction and +0.7% across it. That leaves it under a mean tension of 2.8 GPa, which a relaxed film lacks. That stress lowers a dopant's energy inside the contact by about 0.09 eV for each 5 Å³ that it adds, and does the opposite for one that shrinks the crystal. This orientation was picked because it fits a small cell, and needn't be the one in which a real film grows. The Ge ends in a plane of 4 Ge. The next plane has 4 Ge, and the one over it 4 Ni and 2 Ge. At the interface, 3 Ge lie off the contact's own sites, and are counted with it. The bonds from the semiconductor to the contact, up to 1.2 times the sum of the covalent radii, are 4 Ge–Ge of 2.43 to 2.53 Å. The slab has 30 Å of the semiconductor under 16 Å of the contact. The contact's far face is held on the strained crystal's sites, and is bare. Hydrogen closes every bond of the semiconductor's far face. The learned potential PET-MAD searched over where each crystal ends and how the two lie, with single atoms of Ni and Ge added or removed, and r²SCAN relaxed 10 of its lowest structures. The lowest of those was taken. Short anneals with that potential then found no lower arrangement of the same atoms, and in r²SCAN another is only 0.17 eV higher. The search may have missed a lower structure, and kept only abrupt ones, so any mixing or further reaction of the two crystals is left out. The structure wasn't compared with a measured one.", "definitions": "The segregation energy is that of the cell with Al on the lowest site found at the interface, less that with it on the lowest found in one side's interior, both in place of Ge. It is negative where the dopant prefers the interface, which reaches from about 4.8 Å under the boundary to 3.7 Å over it. The boundary is the height at which Ge, below, meets NiGe. The energies in sites count from that lowest site at the interface. Every cell is neutral and has one dopant, so in an interior too the dopants form a sheet. Its carriers can pass to the other side, 1 to 2 nm away, so that reference isn't a bulk crystal's at a set Fermi level. The shift is the doped cell's barrier for electrons less the clean cell's, from the electrostatic potential at the deep atoms of each side, so that it includes any band bending in the first 1 to 2 nm. The barrier for holes changes by as much the other way. A barrier lies between the Fermi level and a band edge of bulk Ge, and is negative where the Fermi level is in that band. Al was also tried in place of Ni or as an interstitial, with DFT only where the potential put that near the lowest. Sites that replace different atoms are compared at the chemical potentials that the crystals Ge and NiGe set.", "warnings": ["HSE06 had a coarse k-mesh here, on which other contacts' shifts were up to about 0.1 eV off.", "Some of these results are doubtful; see the notes after them."], "dopant_density_in_1e14_per_cm2": 1.79, "segregation_energy_eV": {"from the interior of Ge": {"r2SCAN": -1.02, "HSE06": -1.22}, "from the interior of NiGe": {"r2SCAN": -0.26, "HSE06": -0.26}}, "electron_barrier_shift_eV": {"r2SCAN": 0.03, "HSE06": 0.05}, "lowest_site_at_the_interface": {"relaxed_in": "r2SCAN", "place": "the third atomic layer of NiGe", "sort": "in place of Ge", "height_over_the_boundary_A": 3.3, "neighbours": "5 Ni at 2.45 to 2.64 Å and 2 Ge at 2.63 to 2.87 Å", "replaces_atom": 93}, "partition_energy_eV": {"inside NiGe less inside Ge": {"r2SCAN": -0.77, "HSE06": -0.96}}, "barriers_eV": {"r2SCAN": {"clean": {"for electrons": 0.25, "for holes": 0.11}, "doped": {"for electrons": 0.28, "for holes": 0.08}}, "HSE06": {"clean": {"for electrons": 0.46, "for holes": 0.29}, "doped": {"for electrons": 0.51, "for holes": 0.24}}}, "at_a_lower_density_in_r2SCAN": {"dopant_density_in_1e14_per_cm2": 0.9, "segregation_energy_eV": {"from the interior of Ge": -0.92, "from the interior of NiGe": -0.24}, "electron_barrier_shift_eV": 0.01, "neighbours_at_the_interface": "5 Ni at 2.45 to 2.61 Å and 2 Ge at 2.65 to 2.84 Å"}, "sites": [{"relaxed_in": "r2SCAN", "place": "the interior of Ge", "sort": "in place of Ge", "height_over_the_boundary_A": -15.2, "neighbours": "4 Ge at 2.45 to 2.46 Å", "replaces_atom": 33, "counts_as_the_interface": false, "energy_eV": {"r2SCAN": 1.02, "HSE06": 1.22}, "raises_the_upper_ends_levels_against_the_lowers_by_eV": {"r2SCAN": -0.26}}, {"relaxed_in": "r2SCAN", "place": "the sixth atomic layer of Ge", "sort": "in place of Ge", "height_over_the_boundary_A": -8.6, "neighbours": "4 Ge at 2.45 to 2.46 Å", "replaces_atom": 61, "counts_as_the_interface": false, "energy_eV": {"r2SCAN": 0.97}, "raises_the_upper_ends_levels_against_the_lowers_by_eV": {"r2SCAN": -0.19}}, {"relaxed_in": "r2SCAN", "place": "the third atomic layer of Ge", "sort": "in place of Ge", "height_over_the_boundary_A": -4.4, "neighbours": "4 Ge at 2.45 to 2.49 Å", "replaces_atom": 76, "counts_as_the_interface": true, "energy_eV": {"r2SCAN": 0.86, "HSE06": 1.01}, "electron_barrier_shift_eV": {"r2SCAN": 0.19, "HSE06": 0.39}}, {"relaxed_in": "r2SCAN", "place": "the first atomic layer of Ge", "sort": "in place of Ge", "height_over_the_boundary_A": -1.1, "neighbours": "4 Ge at 2.44 to 2.50 Å", "replaces_atom": 78, "counts_as_the_interface": true, "energy_eV": {"r2SCAN": 0.65}, "electron_barrier_shift_eV": {"r2SCAN": 0.15}}, {"relaxed_in": "r2SCAN", "place": "the first atomic layer of NiGe", "sort": "in place of Ge", "height_over_the_boundary_A": 1.3, "neighbours": "3 Ge at 2.49 to 2.55 Å and 3 Ni at 2.53 to 2.96 Å", "replaces_atom": 85, "counts_as_the_interface": true, "energy_eV": {"r2SCAN": 0.09, "HSE06": 0.12}, "electron_barrier_shift_eV": {"r2SCAN": 0.11, "HSE06": 0.14}}, {"relaxed_in": "r2SCAN", "place": "the second atomic layer of NiGe", "sort": "in place of Ge", "height_over_the_boundary_A": 2.8, "neighbours": "4 Ni at 2.35 to 2.57 Å and 2 Ge at 2.50 to 2.75 Å", "replaces_atom": 94, "counts_as_the_interface": true, "energy_eV": {"r2SCAN": 0.13}, "electron_barrier_shift_eV": {"r2SCAN": 0.02}}, {"relaxed_in": "r2SCAN", "place": "the second atomic layer of NiGe", "sort": "in place of Ge", "height_over_the_boundary_A": 2.8, "neighbours": "4 Ni at 2.34 to 2.56 Å and 2 Ge at 2.50 to 2.74 Å", "replaces_atom": 106, "counts_as_the_interface": true, "energy_eV": {"r2SCAN": 0.14}, "electron_barrier_shift_eV": {"r2SCAN": 0.03}}, {"relaxed_in": "r2SCAN", "place": "the third atomic layer of NiGe", "sort": "in place of Ge", "height_over_the_boundary_A": 3.3, "neighbours": "5 Ni at 2.45 to 2.64 Å and 2 Ge at 2.63 to 2.87 Å", "replaces_atom": 93, "counts_as_the_interface": true, "energy_eV": {"r2SCAN": 0.0, "HSE06": 0.0}, "electron_barrier_shift_eV": {"r2SCAN": 0.03, "HSE06": 0.05}}, {"relaxed_in": "r2SCAN", "place": "the interior of NiGe", "sort": "in place of Ge", "height_over_the_boundary_A": 7.4, "neighbours": "6 Ni at 2.39 to 2.56 Å", "replaces_atom": 110, "counts_as_the_interface": false, "energy_eV": {"r2SCAN": 0.29}}, {"relaxed_in": "r2SCAN", "place": "the interior of NiGe", "sort": "in place of Ge", "height_over_the_boundary_A": 8.1, "neighbours": "6 Ni at 2.39 to 2.57 Å", "replaces_atom": 136, "counts_as_the_interface": false, "energy_eV": {"r2SCAN": 0.26, "HSE06": 0.26}}], "change_in_an_electrons_potential_energy": {"about": "In r²SCAN, with the dopant on that lowest site: the median over the other atoms in slices of 4 Å, against the deep atoms of Ge.", "height_over_the_boundary_A": [-30, -26, -21, -18, -15, -10, -6, -2, 2, 6, 10, 14, 17], "eV": [0.0, 0.0, 0.0, 0.0, 0.0, 0.0, 0.0, 0.0, 0.01, -0.01, -0.02, -0.03, -0.03]}, "structures": {"about": "Cartesian positions in Å, both relaxed in r²SCAN. The doped one has the lowest site at the interface, and began from PET-MAD's relaxed structure. Atoms count from 1.", "cell": [[0.0, 6.9508, 0.0], [-8.0261, 0.0, 0.0], [0.0, 0.0, 62.732]], "boundary_z": 39.51, "held_atoms": [1, 2, 7, 8, 13, 14, 19, 20, 25, 26, 27, 28, 125, 126, 127, 128, 129, 130, 131, 132, 145, 146, 147, 148, 149, 150, 151, 152], "clean": ["Ge -0.006 2.322 8.041", "Ge -6.026 3.480 8.822", "Ge -6.026 3.482 11.270", "Ge -4.020 4.640 12.090", "Ge -4.020 4.641 14.545", "Ge -2.014 5.799 15.365", "Ge -2.013 5.797 8.042", "Ge -0.006 0.005 8.822", "Ge -0.007 0.007 11.270", "Ge -6.026 1.164 12.090", "Ge -6.027 1.165 14.545", "Ge -4.020 2.323 15.365", "Ge -4.019 2.322 8.041", "Ge -2.013 3.480 8.822", "Ge -2.013 3.482 11.270", "Ge -0.007 4.640 12.090", "Ge -0.007 4.641 14.545", "Ge -6.027 5.799 15.365", "Ge -6.026 5.797 8.043", "Ge -4.019 0.005 8.822", "Ge -4.020 0.007 11.270", "Ge -2.013 1.164 12.090", "Ge -2.014 1.165 14.545", "Ge -0.007 2.323 15.365", "H -0.006 2.323 6.500", "H -2.013 5.798 6.501", "H -4.019 2.323 6.500", "H -6.025 5.798 6.502", "Ge -2.014 5.800 17.823", "Ge -0.008 0.007 18.643", "Ge -0.009 0.008 21.101", "Ge -6.028 1.166 21.921", "Ge -6.029 1.167 24.379", "Ge -4.024 2.325 25.202", "Ge -4.026 2.326 27.661", "Ge -2.019 3.484 28.479", "Ge -2.022 3.485 30.938", "Ge -0.024 4.648 31.765", "Ge -0.035 4.649 34.227", "Ge -6.049 5.809 35.017", "Ge -4.021 2.324 17.822", "Ge -2.015 3.482 18.642", "Ge -2.015 3.483 21.100", "Ge -0.008 4.640 21.918", "Ge -0.008 4.641 24.375", "Ge -6.029 5.799 25.196", "Ge -6.030 5.801 27.653", "Ge -4.020 6.952 28.466", "Ge -4.017 6.949 30.920", "Ge -2.023 1.163 31.747", "Ge -2.025 1.165 34.204", "Ge -8.017 2.300 34.956", "Ge -6.027 5.800 17.823", "Ge -4.021 0.007 18.643", "Ge -4.021 0.008 21.102", "Ge -2.015 1.166 21.922", "Ge -2.016 1.168 24.381", "Ge -0.009 2.325 25.202", "Ge -0.009 2.327 27.662", "Ge -6.031 3.489 28.486", "Ge -6.033 3.493 30.948", "Ge -4.021 4.641 31.777", "Ge -4.027 4.644 34.248", "Ge -2.035 5.823 35.089", "Ge -0.008 2.324 17.822", "Ge -6.027 3.482 18.642", "Ge -6.027 3.483 21.099", "Ge -4.021 4.640 21.920", "Ge -4.022 4.642 24.378", "Ge -2.013 5.799 25.195", "Ge -2.012 5.799 27.651", "Ge -0.009 0.008 28.477", "Ge -0.008 0.012 30.936", "Ge -6.013 1.166 31.733", "Ge -6.000 1.164 34.180", "Ge -4.014 2.322 35.071", "Ge -6.078 5.811 37.467", "Ge -4.112 6.954 38.382", "Ge -7.964 0.063 40.927", "Ge -7.977 2.307 37.386", "Ge -6.030 3.505 38.293", "Ge -6.641 3.555 40.667", "Ge -2.027 5.845 37.581", "Ge -8.029 0.047 38.395", "Ge -4.671 0.061 40.806", "Ge -4.017 2.326 37.555", "Ge -1.082 3.547 40.487", "Ni -2.275 0.048 42.205", "Ni -6.304 1.597 42.041", "Ni -5.006 1.842 44.483", "Ni -0.967 0.069 44.593", "Ge -3.334 0.061 44.388", "Ge -0.701 1.762 42.848", "Ge -3.906 1.905 42.314", "Ge -6.565 0.069 43.839", "Ni -6.703 0.063 46.106", "Ni -2.711 1.747 46.065", "Ge -5.125 1.802 46.818", "Ge -0.359 1.810 46.152", "Ni -2.264 3.545 42.375", "Ni -6.302 5.488 42.055", "Ni -5.013 5.233 44.486", "Ni -0.892 3.533 44.528", "Ge -3.278 3.539 44.563", "Ge -0.687 5.313 42.870", "Ge -3.919 5.167 42.320", "Ge -6.562 3.535 43.627", "Ni -6.707 3.538 46.000", "Ni -2.712 5.328 46.067", "Ge -5.127 5.274 46.819", "Ge -0.361 5.267 46.146", "Ge -1.939 3.469 38.216", "Ni -1.386 1.806 48.410", "Ni -5.403 0.063 48.461", "Ge -7.751 0.062 48.330", "Ge -2.991 0.062 47.696", "Ni -3.100 0.062 49.995", "Ni -7.123 1.804 49.917", "Ni -5.828 1.801 52.296", "Ni -1.772 0.061 52.331", "Ge -4.134 0.062 52.246", "Ge -1.509 1.803 50.728", "Ge -4.775 1.804 50.064", "Ge -7.402 0.062 51.544", "Ni -7.453 0.061 53.860", "Ni -3.458 1.799 53.819", "Ni -2.141 1.799 56.191", "Ni -6.135 0.061 56.232", "Ge -0.462 0.061 56.109", "Ge -5.868 1.799 54.613", "Ge -1.105 1.799 53.941", "Ge -3.726 0.061 55.438", "Ni -1.385 5.270 48.410", "Ni -5.388 3.538 48.443", "Ge -7.731 3.538 48.306", "Ge -2.971 3.538 47.657", "Ni -3.096 3.537 49.983", "Ni -7.122 5.270 49.917", "Ni -5.828 5.273 52.295", "Ni -1.773 3.537 52.336", "Ge -4.132 3.537 52.239", "Ge -1.509 5.271 50.727", "Ge -4.775 5.271 50.064", "Ge -7.409 3.537 51.545", "Ni -7.453 3.537 53.860", "Ni -3.458 5.274 53.819", "Ni -2.141 5.274 56.191", "Ni -6.135 3.537 56.232", "Ge -0.462 3.537 56.109", "Ge -5.868 5.274 54.613", "Ge -1.105 5.274 53.941", "Ge -3.726 3.537 55.438"], "doped": ["Ge -0.006 2.322 8.074", "Ge -6.026 3.480 8.855", "Ge -6.028 3.481 11.303", "Ge -4.022 4.639 12.122", "Ge -4.024 4.639 14.578", "Ge -2.018 5.796 15.398", "Ge -2.013 5.797 8.076", "Ge -0.006 0.005 8.855", "Ge -0.009 0.006 11.303", "Ge -6.028 1.163 12.123", "Ge -6.030 1.163 14.578", "Ge -4.024 2.321 15.397", "Ge -4.019 2.322 8.074", "Ge -2.012 3.480 8.855", "Ge -2.015 3.481 11.303", "Ge -0.009 4.639 12.122", "Ge -0.011 4.639 14.578", "Ge -6.031 5.796 15.398", "Ge -6.026 5.797 8.076", "Ge -4.019 0.005 8.855", "Ge -4.022 0.006 11.303", "Ge -2.015 1.163 12.122", "Ge -2.017 1.163 14.578", "Ge -0.011 2.321 15.397", "H -0.006 2.323 6.533", "H -2.013 5.798 6.535", "H -4.019 2.323 6.533", "H -6.025 5.798 6.535", "Ge -2.019 5.796 17.855", "Ge -0.013 0.003 18.675", "Ge -0.015 0.003 21.133", "Ge -6.035 1.160 21.953", "Ge -6.038 1.160 24.411", "Ge -4.032 2.317 25.233", "Ge -4.036 2.316 27.692", "Ge -2.029 3.473 28.509", "Ge -2.034 3.472 30.968", "Ge -0.036 4.637 31.792", "Ge -0.048 4.636 34.253", "Ge -6.063 5.793 35.047", "Ge -4.026 2.320 17.854", "Ge -2.020 3.478 18.674", "Ge -2.021 3.477 21.132", "Ge -0.015 4.634 21.950", "Ge -0.016 4.633 24.406", "Ge -6.038 5.792 25.227", "Ge -6.040 5.791 27.683", "Ge -4.030 6.943 28.495", "Ge -4.029 6.937 30.948", "Ge -2.036 1.149 31.777", "Ge -2.038 1.149 34.234", "Ge -8.030 2.287 34.978", "Ge -6.032 5.796 17.855", "Ge -4.026 0.003 18.676", "Ge -4.028 0.003 21.134", "Ge -2.022 1.160 21.954", "Ge -2.024 1.160 24.413", "Ge -0.017 2.318 25.233", "Ge -0.019 2.318 27.692", "Ge -6.041 3.479 28.516", "Ge -6.044 3.481 30.978", "Ge -4.033 4.630 31.806", "Ge -4.040 4.631 34.275", "Ge -2.047 5.806 35.122", "Ge -0.013 2.320 17.854", "Ge -6.032 3.478 18.674", "Ge -6.034 3.477 21.131", "Ge -4.028 4.635 21.952", "Ge -4.030 4.634 24.410", "Ge -2.022 5.791 25.226", "Ge -2.022 5.789 27.682", "Ge -0.019 -0.001 28.506", "Ge -0.020 0.000 30.964", "Ge -6.025 1.153 31.761", "Ge -6.013 1.149 34.208", "Ge -4.028 2.310 35.095", "Ge -6.095 5.793 37.496", "Ge -4.125 6.939 38.398", "Ge -8.012 0.141 40.944", "Ge -7.994 2.286 37.405", "Ge -6.050 3.483 38.317", "Ge -6.664 3.551 40.692", "Ge -2.038 5.825 37.614", "Ge -8.042 0.033 38.426", "Ge -4.690 0.086 40.812", "Ge -4.032 2.312 37.576", "Ge -1.111 3.493 40.524", "Ni -2.314 -0.028 42.191", "Ni -6.280 1.591 42.045", "Ni -5.014 1.841 44.486", "Ni -1.006 0.035 44.604", "Ge -3.363 0.045 44.380", "Al -0.759 1.783 42.854", "Ge -3.857 1.900 42.328", "Ge -6.640 0.103 43.842", "Ni -6.716 0.072 46.115", "Ni -2.732 1.748 46.050", "Ge -5.140 1.806 46.818", "Ge -0.384 1.814 46.115", "Ni -2.308 3.625 42.389", "Ni -6.354 5.519 42.053", "Ni -5.084 5.235 44.484", "Ni -0.924 3.579 44.538", "Ge -3.311 3.560 44.561", "Ge -0.682 5.323 42.861", "Ge -4.019 5.156 42.314", "Ge -6.622 3.498 43.626", "Ni -6.727 3.536 46.007", "Ni -2.729 5.329 46.069", "Ge -5.146 5.277 46.817", "Ge -0.370 5.272 46.178", "Ge -1.952 3.445 38.245", "Ni -1.400 1.810 48.406", "Ni -5.413 0.066 48.464", "Ge -7.763 0.069 48.330", "Ge -3.002 0.067 47.692", "Ni -3.108 0.062 49.993", "Ni -7.130 1.808 49.918", "Ni -5.832 1.802 52.297", "Ni -1.778 0.065 52.332", "Ge -4.138 0.063 52.249", "Ge -1.515 1.803 50.727", "Ge -4.782 1.807 50.064", "Ge -7.407 0.064 51.545", "Ni -7.453 0.061 53.860", "Ni -3.458 1.799 53.819", "Ni -2.141 1.799 56.191", "Ni -6.135 0.061 56.232", "Ge -0.462 0.061 56.109", "Ge -5.868 1.799 54.613", "Ge -1.105 1.799 53.941", "Ge -3.726 0.061 55.438", "Ni -1.399 5.273 48.422", "Ni -5.400 3.540 48.443", "Ge -7.743 3.538 48.307", "Ge -2.986 3.539 47.653", "Ni -3.100 3.541 49.980", "Ni -7.129 5.272 49.918", "Ni -5.832 5.275 52.296", "Ni -1.778 3.536 52.338", "Ge -4.135 3.538 52.240", "Ge -1.514 5.274 50.736", "Ge -4.783 5.273 50.063", "Ge -7.413 3.539 51.547", "Ni -7.453 3.537 53.860", "Ni -3.458 5.274 53.819", "Ni -2.141 5.274 56.191", "Ni -6.135 3.537 56.232", "Ge -0.462 3.537 56.109", "Ge -5.868 5.274 54.613", "Ge -1.105 5.274 53.941", "Ge -3.726 3.537 55.438"]}, "notes_on_the_results": {"warnings": ["On some of the other sites r²SCAN's Fermi level reaches a band edge, which limits their shifts."]}, "run_times": ["r²SCAN relaxation in our DFT code, 28 runs (152 to 153 atoms): 505 to 922 s each on 16 vCPUs (AMD EPYC).", "search of the dopant's sites with the learned potential PET-MAD (152 atoms): 453 s on 16 vCPUs (Intel Xeon).", "r²SCAN single point in our DFT code, 14 runs (2 to 152 atoms): 5 to 219 s each on 16 vCPUs (AMD EPYC).", "r²SCAN single point in our DFT code, 18 runs (152 to 304 atoms): 239 to 485 s each on 32 vCPUs (AMD EPYC).", "HSE06 single point in our DFT code, 12 runs (152 atoms): 239 to 473 s each on 32 vCPUs (AMD EPYC).", "r²SCAN relaxation in our DFT code, 4 runs (304 atoms): 774 to 1,120 s each on 32 vCPUs (AMD EPYC).", "r²SCAN band edges of a bulk crystal in our DFT code, 2 runs (2 atoms): 6 to 7 s each on 16 vCPUs (AMD EPYC).", "HSE06 band edges of a bulk crystal in our DFT code (2 atoms): 9 s on 16 vCPUs (AMD EPYC)."]}